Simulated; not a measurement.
{"formula": "LaTiSi2O7", "space_group": "C2", "property": "relaxed structure and formation energy", "method": {"name": "r²SCAN+U (U = 1.4 eV on Ti)", "program": "dft", "known_error": "On oxides and halides with a U in our tests, it missed measured formation enthalpies by 0.03 eV per atom and volumes by 1% on average. Its competing phases and elements may have used any of our builds. Put on one zero, their energies agreed within 0.13 meV per atom in nine of ten, but about one magnetic run in fifty ended in another state."}, "notes": ["A learned potential took the relaxation's first steps, and DFT finished it. No distortion of lower symmetry was looked for, except any that an order of spins or orbitals brings, so the crystal may be unstable against one.", "The hull is built from a list of measured and predicted phases of these elements, in the same method. Most of those were relaxed by a learned potential and then loosely by DFT, which in a few left the potential's cell as it was.", "The energies of the metals with a U, and of O₂, F₂ and Cl₂, each have a shift that is fitted to measured formation enthalpies.", "A label such as O1 counts that element's sites, in the structure's order.", "The formation energy is relative to double hcp La, Ti's fitted energy, diamond Si and O₂'s fitted energy.", "Our list of phases has no other structure of this formula, so none was compared.", "In our tests on six oxides and oxyhalides of Ti or V with one d electron, the gap in r²SCAN with a U was 0.1 to 0.7 eV too narrow in three, but about 0.8 too wide in the three whose measured gaps are only 0.1 to 0.2 eV.", "r²SCAN+U can choose the wrong magnetic order, or give one to a crystal that really has none.", "A U can give moments to a compound with one d electron that really has none, as it does the metal SrVO₃, and VO₂, whose ions really pair."], "caution": "Some of these results are doubtful; see the notes after them.", "values": {"formation_energy_eV_per_atom": -3.34, "energy_above_hull_meV_per_atom": 28, "band_gap_eV": 2.12, "gap_is_direct": false, "least_direct_gap_eV": 2.18, "density_g_per_cm3": 4.3, "volume_Å3_per_atom": 12.46, "magnetic_order": "ferromagnetic", "kind_of_order_is_decided_in_this_method": false, "net_moment_μB_per_formula_unit": 1.0, "dimensions_of_bonding": 3, "is_polar": true, "nearest_neighbours_Å": {"Si–O": 1.61, "Ti–O": 1.97, "La–O": 2.35}, "neighbours": {"La": "8 O (6 at 2.35 to 2.59 and 2 at 3.00 Å)", "Ti": "6 O (2 at 1.97, 2 at 2.14 and 2 at 2.16 Å) [TiO₆ octahedron, angles 82 to 107°]", "Si": "4 O at 1.61 to 1.67 Å [SiO₄ tetrahedron, angles 102 to 115°]", "O1": "2 Si at 1.67 Å (141° apart) and 2 La at 3.00 Å", "O2, O3 and O4": "1 Si at 1.61 to 1.64 Å, 1 Ti at 1.97 to 2.16 Å and 1 La at 2.35 to 2.59 Å"}, "shortest_distances_of_other_pairs_Å": {"Si–Si": 3.16, "La–Si": 3.34, "Ti–Si": 3.35, "La–Ti": 3.42}, "lowest_mixture_of_other_formulas": [{"formula": "La2Si2O7", "space_group": "P-1", "share_of_atoms": 0.5, "formation_energy_eV_per_atom": -3.584, "structure_is_from": "the Materials Project"}, {"formula": "Ti2SiO5", "space_group": "I4_1/amd", "share_of_atoms": 0.364, "formation_energy_eV_per_atom": -3.162, "structure_is_from": "our own calculations"}, {"formula": "SiO2", "space_group": "P3_221", "share_of_atoms": 0.136, "formation_energy_eV_per_atom": -3.12, "structure_is_from": "the Materials Project"}], "energy_above_that_mixture_meV_per_atom": 28}, "structure": {"cell": {"a": 6.865, "b": 8.676, "c": 4.66, "beta": 98.86}, "sites": [["La", "2a", 0, 0, 0], ["Ti", "2a", 0, 0.6053, 0], ["Si", "4c", 0.216, 0.2818, 0.422], ["O", "2b", 0, 0.2181, 0.5], ["O", "4c", 0.132, 0.7882, 0.2785], ["O", "4c", 0.1925, 0.4411, 0.2395], ["O", "4c", 0.2205, 0.6421, 0.7819]], "relaxed_in": "r²SCAN+U (U = 1.4 eV on Ti)", "before_relaxation": {"source": "a calculated one from the Alexandria database", "space_group": "C2", "cell": {"a": 6.885, "b": 8.72, "c": 4.724, "beta": 98.9}, "sites": [["La", "2a", 0, 0, 0], ["Ti", "2a", 0, 0.6108, 0], ["Si", "4c", 0.2152, 0.2865, 0.4188], ["O", "2b", 0, 0.2217, 0.5], ["O", "4c", 0.1311, 0.7927, 0.2831], ["O", "4c", 0.191, 0.4466, 0.2373], ["O", "4c", 0.2218, 0.647, 0.7879]]}}, "notes_on_the_results": {"notes": ["The lowest orders that were compared lie within 1 meV per magnetic atom of each other, so in this method the crystal would order only below about 10 K, if at all, unless other pairs of spins couple more strongly.", "Through its 8 O, La shares edges with 3 Ti and 2 Si, and corners with 2 La and 6 Si. Through its 6 O, Ti shares edges with 3 La, and corners with 6 Si. Through its 4 O, Si shares an edge with 1 La, and corners with 3 La, 3 Ti and 1 Si (Si–O–Si 141°).", "The magnetic order is undecided, since the lowest states are too close to rank with confidence.", "Occupations of the d shells' natural orbitals, out of 1 for each spin, with U = 1.4 eV on Ti: Ti, majority 0.98, 0.23, 0.17, 0.11, 0.10 and minority 0.20, 0.16, 0.10, 0.09, 0.05.", "The electrons with a U may settle in several states, and this is the lowest that a search found in this cell.", "The band gap is indirect, from the zone-boundary point k = (0, 1, 0.5) to the zone-boundary point k = (0, 1, 0). Both edges of the gap belong to the majority spin. The least direct gap within one spin lies at a point near k = (0.24, 0.51, 0.23). Here k is in the reciprocal axes of the conventional cell."]}, "run_times": {"relaxation_and_ground_state": ["The learned potential PET-MAD, first guess at the structure, which DFT may not use (11 atoms): 13 s on 4 vCPUs (AMD EPYC).", "r²SCAN+U single point, 13 runs: from 8 s (11 atoms, 36 k-points, spin-polarised, light settings) to 25 s (22 atoms, 40 k-points, spin-polarised, light settings) on 4 vCPUs (AMD EPYC), summing to 3.6 min.", "r²SCAN+U single point, 4 runs (spin-polarised): from 11 s (22 atoms, 40 k-points, light settings) to 35 s (22 atoms, 144 k-points) on 16 vCPUs (AMD EPYC), summing to 72 s.", "r²SCAN+U search for the lowest filling of the orbitals, 2 runs (11 atoms, spin-polarised, light settings): 11 s (24 k-points) and 45 s (3×3×3 k-mesh) on 4 vCPUs (AMD EPYC).", "r²SCAN+U relaxation (11 atoms, 75 k-points, spin-polarised, 6 steps): 12 s on 16 vCPUs (AMD EPYC).", "r²SCAN+U single point with band energies, 3 runs (11 atoms, 288 k-points, spin-polarised): from 16 s (bands at 17 k-points) to 21 s (bands at 114 k-points) on 16 vCPUs (AMD EPYC), summing to 54 s.", "Together these used 56 vCPU-minutes."]}}